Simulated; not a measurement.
{"formula": "Ba3SbO", "space_group": "Cmcm", "property": "band gap", "method": {"name": "HSE06, without phonons or spin–orbit coupling, but for the values that name the coupling", "program": "dft", "known_error": "In our tests HSE06 closed several narrow gaps, of up to 0.3 eV, and an optical one of 0.75 eV. A zero can also be false where the real crystal has a lower symmetry."}, "notes": ["The calculation keeps the crystal's symmetry, so it could miss a gap that needs orbitals or charges to order, or atoms to pair."], "structure": {"cell": {"a": 5.256, "b": 27.023, "c": 5.255}, "sites": [["Ba", "4c", 0, 0.0815, 0.25], ["Ba", "4c", 0, 0.4158, 0.25], ["Ba", "4c", 0, 0.8039, 0.25], ["Sb", "4c", 0, 0.6706, 0.25], ["O", "4c", 0, 0.8989, 0.25]], "relaxed_in": "r²SCAN+rVV10", "starting_structure": "a calculated one from the Alexandria database"}, "values": {"band_gap_eV": 0.0, "band_gap_with_spin_orbit_eV": 0.0}, "ground_state": {"method": "r²SCAN+rVV10", "program": "dft", "energy_above_hull_meV_per_atom": 52, "band_gap_eV": 0.0, "band_gap_with_spin_orbit_eV": 0.0, "magnetic_order": "none"}, "notes_on_the_results": {"notes": ["The valence and conduction bands overlap, by at least 0.69 eV.", "When HSE06 is made self-consistent with spin–orbit coupling, any gap is still under 0.05 eV.", "The remaining notes are on the crystal's structure and ground state.", "The crystal's relaxation began in space group C2/m with 10 atoms in the primitive cell, and ended within 0.03 Å of the higher symmetry of space group Cmcm."]}, "run_times": {"this_property": ["HSE06 single point with band energies (10 atoms, 45 k-points, bands at 5 k-points): 14 s on 16 vCPUs (AMD EPYC).", "HSE06+SOC single point with band energies (10 atoms, 45 k-points, bands at 3 k-points): 2.4 min on 32 vCPUs (Intel Xeon).", "Together these used 79 vCPU-minutes."]}}